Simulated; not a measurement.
{"formula": "Ce4RuAt5", "space_group": "C2/m", "property": "magnetic ground state among collinear orders", "method": {"name": "r²SCAN+rVV10", "program": "dft", "known_error": "On compounds of Ce, Yb and the actinides in our tests, it told rightly whether a magnet has a net moment or is an antiferromagnet in 29 of 41, and gave moments to 30 of 43 that have no magnetic order. Its competing phases and elements may have used any of our builds. Put on one zero, their energies agreed within 0.13 meV per atom in nine of ten, but about one magnetic run in fifty ended in another state."}, "notes": ["The moments are spins alone, and a site's is that within a sphere whose radius is about 0.4 of its atom's shortest bond.", "A label such as Ce1 counts that element's sites, in the structure's order.", "Nearly all the compounds of At from which the hull is built are copies of like elements' compounds, so a missing competing phase is likelier than usual.", "r²SCAN leaves the 4f electron of trivalent Ce at the Fermi level, which can make an insulator a metal. A partly filled 4f shell has several states in r²SCAN, and a calculation can end in one that is up to 0.1 eV per atom above the lowest. Spin–orbit coupling, left out unless a result names it, is strong in At. In our r²SCAN tests it raised four astatides' formation energies by 0.2 eV per At atom, lowered KAtF₄'s by as much, and narrowed the astatides' gaps by up to 0.9 eV.", "Beside the open 4f shell of trivalent Ce, Eu or Yb, the gap in r²SCAN+rVV10 usually opens at the 4f levels, and was 4 to 8 times too narrow in our tests on five oxides.", "The moment on Ce is the spin alone, without the orbital moment, which opposes the spin and is usually larger."], "caution": "Some of these results are doubtful; see the notes after them.", "structure": {"cell": {"a": 19.76, "b": 4.381, "c": 9.245, "beta": 103.64}, "sites": [["Ce", "4i", 0.138, 0, 0.0706], ["Ce", "4i", 0.5005, 0, 0.2081], ["Ru", "2a", 0, 0, 0], ["At", "2c", 0, 0, 0.5], ["At", "4i", 0.326, 0, 0.1801], ["At", "4i", 0.3278, 0, 0.6496]], "relaxed_in": "r²SCAN+rVV10", "starting_structure": "a guess, made by putting other elements into another crystal's structure, with its cell estimated from like compounds, by learned potentials and a fit to DFT's volumes"}, "values": {"magnetic_order": "antiferromagnetic", "kind_of_order_is_decided_in_this_method": true, "net_moment_μB_per_formula_unit": 0.0, "site_moments_μB": {"Ce1": [1.13, -1.13], "Ce2": [1.0, -1.0], "Ru": [0.31, -0.31]}}, "ground_state": {"method": "r²SCAN+rVV10", "program": "dft", "energy_above_hull_meV_per_atom": 0}, "notes_on_the_results": {"notes": ["By their coarse meshes of k-points, the list's energies can be several meV off.", "The crystal's strongest bonds, judged by their lengths, formed layers before its relaxation, and now form a three-dimensional network.", "Two compounds that might be among its lowest competing phases, Ce₃RuAt₃ (structure by analogy, space group P2_1/m, with 14 atoms in its primitive cell) and Ce₆RuAt₁₀ (structure by analogy, space group P-1, with 17 atoms in its primitive cell), went uncalculated, so the energy above the hull may be too low.", "Spins are opposed in all of the Ce2–Ce2 pairs at 3.84 Å and in half of the Ce1–Ce2 pairs at 3.93 Å.", "This is the lowest state found from 36 collinear starts. The list's distances and energies, per Ce, are from rougher runs with fewer k-points, on the structure relaxed from parallel spins. With the full k-points, this state lies 34 meV per Ce below parallel spins. Relaxing the crystal in its magnetic order failed or led to another order, so its structure is not its own minimum. The list leaves out further states, from −35 up.", "Its bands and formation energy have no values with spin–orbit coupling, since the run with it ended with other moments than the run without, which may or may not be the coupling's doing.", "The sizes of their spin moments in μB with the coupling, and in brackets without it, are: Ce 0.83 to 1.12 (1.00 to 1.13), Ru 0.18 to 0.28 (0.30), net 2.00 (0.00) per formula unit."]}}